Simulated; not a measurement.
{"material": "amorphous SiO₂/largely crystalline HfO₂ with an oxide layer of 50% Pr and 50% Zr", "family": "dipole layers between amorphous silica and largely crystalline hafnia", "design": {"dopant": "Zr", "codopant": "Pr", "share": 50}, "added_cations_1e14_per_cm2": {"Pr": 3.63, "Zr": 3.63}, "method": "Learned potentials made this structure. NEP89 quenched the two films, and PET-MAD relaxed them, and then, with every mass set to 25 u, melted the middle of the stack at 5000 K, held it at 3200 K for 4.5 ps, cooled it to 1400 K in 9 ps and then to 100 K, and relaxed it. r²SCAN in our DFT code at 500 eV (PAW, Γ point, dipole correction) then relaxed it for up to 12 steps, towards 0.12 eV/Å. Atoms tagged 0 stayed where the potentials put them, and those tagged 2 moved as one body. The undoped stacks' and crystalline oxides' values were calculated beforehand in our DFT code, with the same PAW files. A threshold shift is the vacuum step of a blank, which is the same stack with a layer of HfO₂, less this stack's. The learned potential is poor for open 4f shells, so it melted La in place of Pr, and only the DFT relaxation tells the two apart. There Pr is trivalent, with its 4f electrons held in the core, so their levels are left out of the gap.", "check_against_measurements": "This method missed its check: for six elements, differences between mean shifts were 0.32 V off, where 0.25 was allowed and predicting no change gives 0.44. That supports a large change's direction, and not its size. The other quantities are unchecked. No measured shift was compared for Pr. No measured shift was compared for Zr.", "limits": "There is no silicon channel, gate metal or fixed charge, and the layer was put at the interface by hand. The potentials have no explicit long-range electrostatics. PET-MAD's energies favour large dipoles more than r²SCAN's do, so it probably exaggerates differences between layers. The slab's free faces can set its gap. The melt's height is fixed by an assumed volume for each oxide, which the added thickness mostly repeats.", "note": "This is one small glass. Its step scatters from glass to glass by 0.6 to 1.2 V, depending on the layer, so only the mean of many is a prediction. A state's shares are as our DFT code divides it among the atoms, and another division would give other shares.", "caution": "Some of these results are doubtful; see the notes after them.", "zero_of_the_shifts": "The blank only adds HfO₂ to HfO₂, which should shift nothing, yet its vacuum step lies 0.26 ± 0.05 V from that of the stack with no layer, for an unknown cause. So the zero of these shifts is unsure by about that much, and those from the blank were mostly more negative than the measured ones.", "threshold_shift_of_all_cells_V": {"mean": -0.477, "standard_error": 0.066, "cells": 127, "mean_from_the_stack_with_no_layer": -0.214}, "r2SCAN": {"vacuum_step_hafnia_less_silica_eV": -1.44, "slab_gap_eV": 4.393, "highest_filled_state_shares": {"O": 0.95, "Si": 0.01, "Hf": 0.02, "Pr": 0.01, "Zr": 0.02}, "lowest_empty_state_shares": {"O": 0.4, "Si": 0.0, "Hf": 0.59, "Pr": 0.0, "Zr": 0.01}, "threshold_shift_V": -0.185, "largest_force_left_eV_per_angstrom": 0.07, "dopants": {"Pr": {"effective_coordination_number": 5.15, "oxygen_bond_angstrom": 2.394, "share_of_its_oxygens_on_Si": 0.41, "share_of_its_oxygens_on_Hf": 0.41}, "Zr": {"effective_coordination_number": 5.06, "oxygen_bond_angstrom": 2.059, "share_of_its_oxygens_on_Si": 0.33, "share_of_its_oxygens_on_Hf": 0.5}}, "Si_O_Si_bridges": 42, "oxygens_on_one_Si": 12, "O_O_bonds": 0}, "structure_from_the_learned_potentials": {"cell_angstrom": [10.5, 10.5, 29.0], "elements": "O Si O O O O O O O O O O O Si Si Si O O Si Si O O O O Si Si O Si Si O Si O Si O O O O Si O Si Si O O O Si O O O O O Si O O O O O O O Si O Si O Si O O Si Si Si Si O O O O Hf O O O Hf O O O Hf O O Hf O O Hf Hf O O Hf O O O O Hf O O O O Hf Hf O Hf O Hf Hf O Hf O O O Hf O O Hf O O Hf O O O Hf Hf O Hf O O O O Hf Hf O O Hf O O O O O Hf O O O Pr O O O Pr O O Zr Zr O O O Pr O O Zr Zr Pr O O O", "tags": "1001100011101111001100100000111001101100011111010110100111100001110011001211212221112211222111111221212222212112122211212211211122122112211122211111111111111111111111", "positions_angstrom": [[9.288, 7.686, 12.193], [8.002, 7.991, 5.931], [7.133, 3.147, 7.302], [7.889, 6.565, 9.396], [2.392, 5.944, 11.125], [8.863, 3.274, 5.394], [6.727, 7.056, 5.544], [1.797, 2.548, 8.381], [2.114, 5.27, 13.802], [9.134, 7.281, 18.232], [4.377, 4.822, 12.387], [3.029, 1.208, 6.467], [9.819, 10.264, 11.899], [5.866, 9.767, 12.022], [9.151, 2.608, 13.356], [5.167, 4.597, 16.337], [7.755, 9.486, 5.269], [6.931, 1.698, 5.045], [4.838, 4.194, 10.971], [2.024, 9.274, 11.333], [6.109, 5.636, 7.677], [7.339, 0.576, 7.405], [0.824, 4.333, 9.642], [2.779, 5.827, 8.282], [5.842, 5.8, 6.09], [6.678, 1.872, 8.172], [9.803, 2.257, 7.85], [6.895, 0.259, 5.846], [4.527, 9.031, 9.462], [3.843, 7.138, 13.278], [3.108, 5.837, 12.647], [10.271, 7.116, 8.062], [10.006, 3.238, 6.531], [0.778, 8.493, 10.663], [0.054, 10.186, 15.77], [5.298, 10.439, 5.849], [5.909, 5.274, 10.33], [6.954, 1.967, 11.283], [10.113, 4.796, 6.977], [2.876, 5.554, 6.683], [8.895, 7.682, 8.72], [7.214, 1.889, 9.682], [8.186, 2.704, 12.014], [6.617, 8.358, 12.181], [9.771, 8.794, 11.149], [0.133, 2.053, 12.84], [8.03, 8.326, 7.515], [3.575, 3.998, 9.979], [1.516, 6.285, 6.098], [7.444, 9.943, 19.843], [0.325, 1.05, 11.597], [4.183, 9.732, 8.014], [5.586, 2.837, 11.369], [0.881, 2.665, 5.882], [4.234, 6.1, 5.959], [8.965, 8.883, 9.773], [4.804, 9.859, 13.258], [3.224, 8.761, 10.39], [2.33, 5.057, 9.724], [3.01, 3.944, 6.489], [10.464, 6.344, 6.638], [6.355, 4.455, 5.274], [4.367, 0.51, 7.052], [9.142, 4.114, 13.9], [10.404, 1.868, 10.273], [6.285, 6.322, 9.125], [2.219, 2.569, 6.801], [7.271, 3.165, 5.689], [0.376, 2.802, 9.076], [5.342, 7.639, 9.204], [9.401, 7.14, 5.632], [5.075, 1.674, 7.955], [5.561, 9.855, 18.122], [9.183, 10.066, 23.527], [0.499, 9.875, 20.161], [4.117, 8.653, 16.275], [5.683, 8.602, 22.134], [9.068, 5.882, 19.802], [2.183, 0.825, 21.947], [2.184, 3.35, 22.136], [7.434, 0.859, 23.903], [3.986, 8.424, 18.282], [0.396, 7.23, 20.294], [8.523, 7.003, 14.721], [7.432, 7.484, 22.424], [3.932, 6.11, 23.895], [2.112, 7.14, 18.257], [3.957, 3.185, 18.581], [2.184, 10.067, 23.529], [3.934, 8.918, 23.955], [9.181, 0.82, 21.944], [5.614, 0.489, 19.878], [3.851, 9.862, 19.887], [8.981, 4.434, 18.203], [2.579, 1.67, 18.116], [7.448, 7.225, 20.29], [7.39, 3.103, 18.635], [3.934, 0.86, 23.899], [2.184, 8.6, 22.136], [6.808, 0.597, 12.118], [5.684, 6.076, 21.942], [2.227, 5.777, 19.797], [3.933, 2.235, 22.428], [9.183, 3.345, 22.139], [5.684, 4.819, 23.524], [7.43, 3.67, 23.954], [3.932, 7.486, 22.426], [0.342, 3.482, 18.225], [7.432, 8.918, 23.95], [0.41, 8.432, 18.696], [3.893, 1.938, 20.302], [0.435, 3.667, 23.954], [7.432, 1.92, 20.318], [5.684, 10.068, 23.527], [9.185, 8.597, 22.136], [0.431, 6.108, 23.904], [9.285, 0.579, 19.882], [7.45, 2.473, 16.628], [9.187, 6.069, 21.943], [2.188, 0.568, 19.835], [2.178, 6.074, 21.945], [3.934, 3.669, 23.953], [9.123, 1.924, 18.4], [7.458, 8.774, 18.213], [0.433, 7.48, 22.429], [3.942, 7.199, 20.172], [5.732, 5.982, 19.785], [1.962, 9.714, 18.04], [0.434, 8.916, 23.955], [7.433, 6.111, 23.895], [7.542, 9.995, 16.502], [2.183, 4.818, 23.527], [7.432, 2.232, 22.429], [0.362, 4.792, 19.87], [2.246, 4.262, 18.319], [0.434, 2.232, 22.428], [5.683, 3.352, 22.133], [3.927, 5.642, 16.355], [5.641, 1.899, 18.441], [0.525, 1.964, 20.12], [5.686, 0.826, 21.947], [9.184, 4.817, 23.527], [0.431, 0.857, 23.899], [9.415, 9.825, 18.218], [3.118, 0.37, 15.212], [7.312, 6.445, 12.901], [6.288, 4.975, 15.27], [0.459, 4.907, 16.572], [5.77, 4.555, 17.956], [5.506, 0.834, 16.166], [4.062, 4.694, 19.959], [8.683, 1.501, 14.453], [8.975, 1.004, 16.391], [1.7, 0.609, 16.484], [1.648, 7.675, 15.309], [1.907, 8.992, 12.935], [7.331, 4.69, 20.009], [8.593, 5.017, 15.884], [1.782, 0.406, 11.264], [5.816, 7.356, 18.256], [3.445, 8.814, 14.373], [2.037, 5.791, 15.754], [10.218, 8.484, 14.259], [4.453, 3.104, 16.417], [5.387, 9.972, 10.454], [0.355, 2.147, 16.601]]}, "structure_after_r2SCAN": {"cell_angstrom": [10.5, 10.5, 29.0], "elements": "O Si O O O O O O O O O O O Si Si Si O O Si Si O O O O Si Si O Si Si O Si O Si O O O O Si O Si Si O O O Si O O O O O Si O O O O O O O Si O Si O Si O O Si Si Si Si O O O O Hf O O O Hf O O O Hf O O Hf O O Hf Hf O O Hf O O O O Hf O O O O Hf Hf O Hf O Hf Hf O Hf O O O Hf O O Hf O O Hf O O O Hf Hf O Hf O O O O Hf Hf O O Hf O O O O O Hf O O O Pr O O O Pr O O Zr Zr O O O Pr O O Zr Zr Pr O O O", "tags": "1001100011101111001100100000111001101100011111010110100111100001110011001211212221112211222111111221212222212112122211212211211122122112211122211111111111111111111111", "positions_angstrom": [[9.769, 7.72, 11.995], [8.002, 7.991, 5.931], [7.133, 3.147, 7.302], [7.894, 6.582, 9.431], [2.392, 6.023, 11.053], [8.863, 3.274, 5.394], [6.727, 7.056, 5.544], [1.797, 2.548, 8.381], [2.171, 5.576, 13.785], [9.457, 7.622, 17.806], [4.301, 4.825, 12.377], [3.029, 1.208, 6.467], [10.037, 10.349, 11.884], [6.23, 9.867, 11.837], [9.289, 2.978, 13.076], [5.513, 4.938, 15.896], [7.755, 9.486, 5.269], [6.931, 1.698, 5.045], [4.819, 4.215, 10.985], [2.217, 9.582, 11.211], [6.109, 5.636, 7.677], [7.339, 0.576, 7.405], [0.819, 4.339, 9.634], [2.779, 5.827, 8.282], [5.842, 5.8, 6.09], [6.678, 1.872, 8.172], [9.803, 2.257, 7.85], [6.895, 0.259, 5.846], [4.719, 9.107, 9.428], [3.954, 7.302, 13.005], [3.142, 5.973, 12.558], [10.271, 7.116, 8.062], [10.006, 3.238, 6.531], [1.021, 8.902, 10.359], [0.374, 10.638, 15.299], [5.298, 10.439, 5.849], [5.898, 5.289, 10.335], [7.05, 2.143, 11.218], [10.113, 4.796, 6.977], [2.876, 5.554, 6.683], [8.895, 7.682, 8.72], [7.263, 2.011, 9.633], [8.243, 3.054, 11.807], [7.028, 8.51, 12.048], [10.037, 8.932, 10.99], [0.262, 2.351, 12.644], [8.03, 8.326, 7.515], [3.567, 4.001, 9.979], [1.516, 6.285, 6.098], [7.761, 10.272, 19.362], [0.453, 1.203, 11.538], [4.183, 9.732, 8.014], [5.609, 2.871, 11.379], [0.881, 2.665, 5.882], [4.234, 6.1, 5.959], [9.06, 8.915, 9.727], [5.087, 9.991, 12.99], [3.504, 9.009, 10.475], [2.332, 5.065, 9.712], [3.01, 3.944, 6.489], [10.464, 6.344, 6.638], [6.355, 4.455, 5.274], [4.367, 0.51, 7.052], [9.343, 4.508, 13.546], [10.369, 1.841, 10.192], [6.29, 6.315, 9.127], [2.219, 2.569, 6.801], [7.271, 3.165, 5.689], [0.37, 2.82, 9.05], [5.376, 7.643, 9.18], [9.401, 7.14, 5.632], [5.075, 1.674, 7.955], [5.851, 10.222, 17.652], [9.513, 10.386, 23.098], [0.828, 10.196, 19.726], [4.426, 8.835, 15.913], [6.013, 8.923, 21.705], [9.408, 6.231, 19.399], [2.513, 1.146, 21.518], [2.514, 3.671, 21.706], [7.764, 1.18, 23.474], [4.342, 8.764, 17.889], [0.724, 7.571, 19.853], [8.763, 7.279, 14.559], [7.762, 7.804, 21.994], [4.261, 6.43, 23.466], [2.434, 7.444, 17.826], [4.27, 3.521, 18.127], [2.513, 10.388, 23.099], [4.264, 9.238, 23.526], [9.511, 1.14, 21.515], [5.935, 0.83, 19.439], [4.18, 10.207, 19.482], [9.306, 4.743, 17.917], [2.826, 2.074, 17.723], [7.792, 7.548, 19.881], [7.701, 3.446, 18.275], [4.263, 1.18, 23.469], [2.513, 8.921, 21.707], [7.095, 0.75, 12.011], [6.014, 6.397, 21.513], [2.57, 6.104, 19.382], [4.263, 2.555, 21.999], [9.513, 3.666, 21.71], [6.013, 5.139, 23.095], [7.76, 3.99, 23.524], [4.262, 7.806, 21.996], [0.672, 3.8, 17.868], [7.762, 9.238, 23.521], [0.745, 8.768, 18.245], [4.215, 2.283, 19.863], [0.764, 3.987, 23.524], [7.734, 2.221, 19.914], [6.014, 10.389, 23.098], [9.515, 8.917, 21.706], [0.76, 6.428, 23.474], [9.604, 0.875, 19.463], [7.816, 2.921, 16.27], [9.516, 6.39, 21.514], [2.511, 0.902, 19.412], [2.507, 6.394, 21.516], [4.264, 3.989, 23.524], [9.432, 2.246, 18.027], [7.784, 9.125, 17.726], [0.762, 7.801, 22.0], [4.268, 7.528, 19.743], [6.08, 6.314, 19.358], [2.295, 10.074, 17.615], [0.764, 9.237, 23.526], [7.762, 6.431, 23.466], [7.863, 10.363, 16.073], [2.513, 5.138, 23.098], [7.762, 2.553, 22.0], [0.735, 5.124, 19.491], [2.582, 4.665, 17.822], [0.763, 2.552, 21.998], [6.013, 3.672, 21.704], [4.287, 5.972, 15.988], [5.96, 2.248, 18.012], [0.845, 2.288, 19.728], [6.016, 1.146, 21.517], [9.513, 5.138, 23.098], [0.761, 1.178, 23.47], [9.761, 10.163, 17.76], [3.56, 0.687, 14.943], [7.767, 6.509, 12.666], [6.604, 5.288, 14.784], [0.659, 5.255, 16.324], [6.175, 4.922, 17.498], [5.855, 1.219, 15.692], [4.402, 5.022, 19.497], [8.777, 1.888, 14.152], [9.31, 1.375, 16.021], [2.028, 0.977, 16.064], [1.856, 8.035, 15.177], [2.061, 9.23, 12.783], [7.636, 5.024, 19.649], [8.87, 5.296, 15.64], [1.97, 0.714, 11.219], [6.178, 7.722, 17.863], [3.713, 8.992, 14.073], [2.305, 6.175, 15.723], [10.457, 8.724, 14.06], [4.811, 3.436, 15.996], [5.767, 10.022, 10.25], [0.652, 2.522, 16.21]]}, "notes_on_the_results": {"known_limit": "Where our DFT code holds a lanthanide's 4f shell in the core, it uses pslibrary's PAW files with an added f projector. That projector was set by agreement with VASP, so a repeat in VASP isn't wholly independent. "}, "run_times": ["melt and quench of 2 cells with the learned potential PET-MAD, 64 runs (166 atoms): 2,256 to 5,454 s each on 4 vCPUs (AMD EPYC, Intel Xeon).", "r²SCAN relaxation in our DFT code, 128 runs (166 atoms): 138 to 1,035 s each on 16 vCPUs (AMD EPYC, Intel Xeon).", "HSE06 single point in our DFT code, 4 runs (166 atoms): 427 to 1,024 s each on 16 vCPUs (AMD EPYC, Intel Xeon)."]}